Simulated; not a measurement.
{"formula": "VIr2Pd", "space_group": "Amm2", "property": "plasma frequency and Fermi velocity", "method": {"name": "r²SCAN", "program": "The DFT code and BoltzTraP2 26.3.1", "known_error": "In our tests on 28 metals, its plasma frequencies missed the measured ones by 13% in the median and were mostly too high, most of all in the magnets Fe and FeSn, at 1.7 and 2.6 times the measured."}, "notes": ["BoltzTraP2 interpolated the bands from 301 irreducible k-points. The sums over the Fermi surface are at 300 K, without spin–orbit coupling. The plasma frequency is Drude's, unscreened. All electrons are taken to have one mean free path λ, which isn't calculated. Correlations that make electrons heavier are left out.", "These are the figures of the magnetic order that is given, and can change much with that order."], "caution": "The crystal's structure or ground state is in some doubt; see the notes after the results.", "values": {"plasma_frequency_eV": 3.59, "rms_fermi_velocity_1e5_m_per_s": 3.14, "resistivity_times_mean_free_path_1e-16_ohm_m2": 14.0, "lowest_plasma_frequency_eV": 3.49, "highest_plasma_frequency_eV": 3.66, "resistivity_times_mean_free_path_along_best_axis_1e-16_ohm_m2": 13.2, "resistivity_times_mean_free_path_along_worst_axis_1e-16_ohm_m2": 15.4, "spin_polarisation_of_current_percent": 5}, "structure": {"cell": {"a": 4.334, "b": 5.423, "c": 9.479}, "sites": [["V", "2a", 0, 0, 0], ["V", "2b", 0.5, 0, 0.3452], ["Ir", "2a", 0, 0, 0.5052], ["Ir", "2b", 0.5, 0, 0.8403], ["Ir", "4d", 0, 0.2496, 0.7587], ["Pd", "4e", 0.5, 0.2463, 0.0917]], "relaxed_in": "r²SCAN", "starting_structure": "a calculated one from the Open Quantum Materials Database"}, "ground_state": {"method": "r²SCAN", "program": "dft", "energy_above_hull_meV_per_atom": 82, "magnetic_order": "ferromagnetic", "kind_of_order_is_decided_in_this_method": false}, "notes_on_the_results": {"notes": ["The plasma frequency is 3.66 eV along b, 3.60 along c and 3.49 along a, with a root mean square of 3.59.", "The resistivity times λ is 13.2 × 10⁻¹⁶ Ω m² along b, 13.7 along a and 15.4 along c, with a harmonic mean of 14.0.", "The mean plasma frequency is 2.60 eV for the majority spin and 2.47 eV for the minority spin, which add in squares. In these sums the two spins have 0.39 and 0.31 states per eV and atom, with root-mean-square velocities of 3.04 and 3.27 × 10⁵ m/s. With one relaxation time, the current's spin polarisation is 5%, in favour of the majority spin.", "The remaining notes are on the crystal's structure and ground state.", "The magnetic order is undecided, since the lowest states are too close to rank with confidence. DFT often gives a metal weak moments that the real one lacks, so this one's may not be real."]}, "run_times": {"this_property": ["r²SCAN single point with band energies, 3 runs (8 atoms, 864 k-points, spin-polarised): from 49 s (bands at 125 k-points) to 59 s (bands at 320 k-points) on 16 vCPUs (Intel Xeon), summing to 2.7 min.", "BoltzTraP2, band interpolation and Boltzmann transport, 2 runs (8 atoms, 17 bands): 10 s (125 irreducible k-points) and 12 s (301 irreducible k-points) on 4 vCPUs (Intel Xeon).", "Together these used 45 vCPU-minutes."]}}